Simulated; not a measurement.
{"formula": "TiNiSb", "space_group": "F-43m", "property": "relaxed structure and ground state", "method": {"name": "B3LYP", "program": "dft", "in_general": "The crystal is relaxed with density functional theory in a plane-wave PAW code, using B3LYP, a hybrid functional that was fitted to molecules, with a fifth of exact exchange, with spin. DFT starts from a learned potential's guess (PET-MAD or PET-OMat) where that lies near the starting structure, and from the starting structure too where the guess goes far. A few collinear magnetic orders are tried wherever a moment survives, and the relaxation keeps the starting symmetry unless such an order lowers it. All this is at 0 K, for perfectly ordered crystals, without zero-point energy, spin–orbit coupling, a Hubbard U or long-range dispersion forces. Here r²SCAN relaxes each crystal first and searches its magnetic orders. B3LYP then relaxes it again on a coarser k-mesh, and its energy is corrected to the usual mesh by the change that r²SCAN shows between the two. In HSE06, where we tested it, that leaves an error of about 2 meV per atom in an insulator, and up to 20 in a metal. Where both functionals give a crystal no moments and a gap of over 0.15 eV, and r²SCAN shows that the coarser mesh displaces its structure, that is corrected in the same way.", "caveats": ["In a magnetic alloy or element, B3LYP has several states of the d orbitals, and one of lower symmetry may lie below this one. In our tests in HSE06 one did in four of eight such metals, by 0.04 to 0.21 eV per atom.", "Elemental Ni's magnetic order and energy are in doubt, since its d orbitals have several states. In our tests in HSE06, a ferromagnet of lower symmetry lay 0.05 eV per atom below the cubic one that was compared."]}, "notes": ["In a magnetic alloy or element, B3LYP has several states of the d orbitals, and one of lower symmetry may lie below this one. In our tests in HSE06 one did in four of eight such metals, by 0.04 to 0.21 eV per atom.", "B3LYP began from r²SCAN's result, and ran on a coarser k-mesh. Its energy is corrected to the usual mesh by the change that r²SCAN shows between the two, which in a metal leaves it uncertain by 5 to 20 meV per atom.", "Elemental Ni's magnetic order and energy are in doubt, since its d orbitals have several states. In our tests in HSE06, a ferromagnet of lower symmetry lay 0.05 eV per atom below the cubic one that was compared."], "caution": "Some of these results are doubtful; see the notes after them.", "values": {"volume_Å3_per_atom": 18.17, "density_g_per_cm3": 6.96, "band_gap_eV": 0.0, "magnetic_order": "antiferromagnetic", "net_spin_moment_μB_per_formula_unit": 0.0, "largest_atomic_spin_moment_μB": 0.78}, "structure": {"cell": {"a": 6.018}, "sites": [["Ti", "4a", 0, 0, 0], ["Ni", "4c", 0.25, 0.25, 0.25], ["Sb", "4b", 0.5, 0.5, 0.5]], "relaxed_in": "B3LYP", "starting_structure": "a measured one from the Crystallography Open Database", "before_relaxation": {"space_group": "F-43m", "cell": {"a": 5.878}, "sites": [["Ti", "4a", 0, 0, 0], ["Ni", "4c", 0.25, 0.25, 0.25], ["Sb", "4b", 0.5, 0.5, 0.5]]}}, "measured": ["Measured at an unlisted temperature: a = 5.878 Å (Acta Physica Polonica, A 44, 147, 1973; COD 1539550). The relaxed volume is 7.3% larger."], "notes_on_the_results": {"notes": ["Relaxed TiNiSb: space group F-43m, 3 atoms in the primitive cell, 18.17 Å³ per atom, 6.96 g/cm³", "Neighbours: Ti has 4 Ni at 2.61 Å and 6 Sb at 3.01 Å. Ni has 4 Sb at 2.61 Å and 4 Ti at 2.61 Å. Sb has 4 Ni at 2.61 Å and 6 Ti at 3.01 Å.", "Elemental Sb couldn't be calculated in B3LYP, so there is no formation energy.", "Magnetism: antiferromagnetic, with no net moment. Spins are opposed in half of the Ti–Ti pairs at 4.26 Å and in all at 6.02 Å. The spins form alternating (111) layers, 3.5 Å apart. The moments within atomic spheres, whose radii are about 0.4 of each atom's shortest bond and so grow with it, are Ti ±0.78, Ni ±0.09 μB. This order is the lowest that a search in r²SCAN found from six collinear starts. In r²SCAN itself, the best order with opposed spins lies 9.1 meV per Ti below parallel spins.", "This order strains the crystal by up to 0.5% and shifts atoms by up to 0.03 Å, which is averaged out in the structure above.", "r²SCAN had relaxed the crystal to 17.26 Å³ per atom.", "Band gap (B3LYP): none, so it is a metal. The run keeps the crystal's symmetry, so it would miss a gap that needs orbitals or charges to order."]}, "run_times": {"this_calculation": ["r²SCAN single point, 12 runs: from 3 s (3 atoms, 9×9×9 k-mesh, light settings) to 2.9 min (6 atoms, 864 k-points, spin-polarised) on 4 vCPUs, summing to 9.3 min.", "r²SCAN single point (6 atoms, 2,048 k-points, spin-polarised): 30 s on 16 vCPUs (AMD EPYC).", "r²SCAN relaxation, 2 runs (3 atoms): 9 s (9×9×9 k-mesh, 4 steps) and 40 s (16×16×16 k-mesh, 3 steps) on 4 vCPUs.", "r²SCAN relaxation (6 atoms, 2,048 k-points, spin-polarised, 5 steps): 84 s on 16 vCPUs (AMD EPYC).", "B3LYP single point, 3 runs: from 33 s (3 atoms, 8×8×8 k-mesh) to 12 min (6 atoms, 256 k-points, spin-polarised) on 16 vCPUs, summing to 17 min.", "B3LYP relaxation (6 atoms, 256 k-points, spin-polarised, 6 steps): 14 min on 16 vCPUs (AMD EPYC).", "Together these used 9.4 vCPU-hours."]}}